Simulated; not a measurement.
{"formula": "Zn2PaBr8", "space_group": "C2/m", "property": "refractive index and optical absorption", "method": {"name": "r²SCAN+rVV10 by independent particles, moved to HSE06's gap, without excitons, local fields, phonons or spin–orbit coupling", "program": "dft", "known_error": "We have no test on magnets, and in our tests on 54 other crystals with direct gaps over 1.2 eV, it missed the refractive index measured below the gap by 3% on average."}, "notes": ["Spin–orbit coupling, which is left out, splits a partly filled f shell, and may change the gap and this spectrum markedly.", "The onsets share the error of HSE06's gap. We have no test on such magnets, and in our tests on four magnetic dioxides of actinides HSE06 missed the measured gap by 0.3 eV on average.", "Coordinates of k are in the reciprocal axes of the conventional cell.", "The remaining notes are on the crystal's structure and ground state.", "Few compounds of Pa have been made, so a missing competing phase is likelier than usual.", "A partly filled 5f shell has several states in r²SCAN, and a calculation can end in one that is up to 0.1 eV per atom above the lowest, with another gap and another ranking of the magnetic orders.", "r²SCAN puts the filled 5f levels of protactinium too high and the empty ones too low, so the real gap may be much wider than r²SCAN's, as it was by 1.5 to 2 eV in our tests of three dioxides.", "With spin–orbit coupling a gap in r²SCAN+rVV10 is usually too narrow, so it needn't be nearer the real one than the gap without.", "r²SCAN+rVV10 can choose the wrong magnetic order, or give one to a crystal that really has none."], "caution": "Some of these results are doubtful; see the notes after them.", "structure": {"cell": {"a": 7.239, "b": 11.282, "c": 10.118, "beta": 105.61}, "sites": [["Zn", "4i", 0.0471, 0, 0.6611], ["Pa", "2a", 0, 0, 0], ["Br", "4i", 0.2576, 0, 0.514], ["Br", "4i", 0.3729, 0, 0.1476], ["Br", "8j", 0.0819, 0.1706, 0.8121]], "relaxed_in": "r²SCAN+rVV10", "starting_structure": "a calculated one from the Alexandria database"}, "values": {"refractive_index_at_long_wavelengths": 1.74, "electronic_permittivity": 3.03, "refractive_index_at_589_nm": 1.77, "refractive_index_at_589_nm_by_polarisation": {"along b": 1.73, "at 28° from a": 1.77, "at 44° from c": 1.8}, "birefringence_at_long_wavelengths": 0.07, "birefringence_at_589_nm": 0.076, "abbe_number": 37, "onset_of_direct_absorption_at_1_per_μm_eV": 4.24, "onset_above_band_gap_eV": 0.98, "onset_of_direct_absorption_at_10_per_μm_eV": 5.97, "direct_absorption_at_589_nm_per_μm": 0, "efficiency_of_an_ideal_solar_cell_0.5_μm_thick_by_direct_absorption_percent": 0.1}, "ground_state": {"method": "r²SCAN+rVV10", "program": "dft", "energy_above_hull_meV_per_atom": 62, "magnetic_order": "ferromagnetic", "kind_of_order_is_decided_in_this_method": false}, "notes_on_the_results": {"notes": ["Every transition is moved up by 2.11 eV, which makes the least direct gap 3.26 eV, as in HSE06. That is also its band gap.", "The transition across r²SCAN+rVV10's least direct gap, at the zone-boundary point k = (0, 0, 0.5), is forbidden or nearly so: its Kane energy 2|p|²/m is under 0.01 eV. No transition at that point up to 3.0 eV higher has a mean Kane energy of 1 eV.", "Direct absorption that is under 1 per μm, but can still matter in a thick piece, begins at the least direct gap of 3.26 eV.", "Some polarisation reaches 1 per μm at 4.20 eV, and each has done so by 4.83 eV. But they don't all reach it at once until 5.52 eV.", "Up to 10 eV, the mean ε₂, smoothed by 0.1 eV, has peaks of 0.11 at 4.3 eV, 0.21 at 4.9 eV, 1.3 at 6.1 eV and 4.7 at 7.7 eV.", "The shift exceeds the gap that it corrects, so the strength of the absorption near the edge is uncertain. Where that absorption is strong, the index is uncertain too, even at long wavelengths. In a magnet one shift for all transitions is crude, and those within an ion's own shell, which colour many such crystals, are missing. Local fields would lower the index and the absorption most for light polarised perpendicular to its chains. With Pa, spin–orbit coupling could lower the edge by anything from almost nothing to about 1.2 eV, and no value from this spectrum is corrected for that. If p, d or f levels of Pa form a band edge, spin–orbit coupling mixes them, which can brighten a weak or forbidden transition, though not one that parity forbids, and can shrink the spread between polarisations. r²SCAN+rVV10 misplaces the f levels of Pa, so the transitions from or to them are unreliable.", "The remaining notes are on the crystal's structure and ground state.", "The ground state's moments on protactinium are the spins alone, without the orbital moments that spin–orbit coupling brings. The real moments on protactinium, and their order, may be quite different, or they may vanish.", "The magnetic order is undecided, since the lowest states are too close to rank with confidence."]}, "run_times": {"this_property": ["HSE06 single point with band energies, 2 runs (11 atoms, 18 k-points, bands at 4 k-points, spin-polarised): 2.1 to 4.2 min each on 16 vCPUs.", "PBEsol+U single point, 2 runs (11 atoms, 8 k-points, spin-polarised): 17 to 22 s each on 4 vCPUs (Intel Xeon).", "PBEsol+U search for the lowest filling of the orbitals (11 atoms, 8 k-points, spin-polarised, light settings): 45 s on 4 vCPUs (Intel Xeon).", "r²SCAN+rVV10 single point with independent-particle optics, 2 runs (11 atoms, 96 k-points, spin-polarised): 43 s (1 k-point for the optics, 32 empty bands) and 5.2 min (80 empty bands, k·p interpolation between the k-points) on 16 vCPUs (Intel Xeon).", "Together these used 3.4 vCPU-hours."]}}